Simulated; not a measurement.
{"formula": "Sc5Pt2Au", "space_group": "Pbam", "property": "optical response and colour of a metal", "method": {"name": "r²SCAN", "program": "dft", "known_error": "In our tests on 21 metals, its reflectance near 633 nm missed the measured one by 4 percentage points in the median, but by 19 to 28 in copper, TiN and AuAl₂, and in an earlier test by 38 in VN."}, "notes": ["The spectrum is that of independent particles, without local fields or spin–orbit coupling. The free electrons' damping isn't calculated, but taken as 0.1 eV. The transitions between bands are smeared by 0.1 eV, and their lifetimes, which would smooth peaks and dips, are left out.", "A reflectance is a flat surface's at normal incidence, and the colour is that of its mirror reflection in daylight. They and ε are means over polarisations. The film is free-standing and has that mean ε, and the sunlight is AM1.5G. The sphere is far smaller than the wavelength, and a value for a range is a mean over photon energy. The dip is the lowest clear local minimum from 390 to 750 nm, and its place is only rough.", "The lowest plasmon is taken as the first energy at which ε₁ rises through zero with an ε₂ under 2, or under 5 if that zero is sharp. The strongest peak of energy loss can lie far higher. Over 8 eV ε₁ often grazes zero, so the plasmon can be many eV wide, and another zero could have counted. Its energy hasn't been tested against measurement."], "values": {"unscreened_plasma_energy_of_free_electrons_eV": 2.24, "least_unscreened_plasma_energy_over_polarisations_eV": 1.86, "polarisation_of_plasmon_and_onset": "along c", "lowest_plasmon_eV": 12.53, "interband_onset_eV": null, "reflectance_percent": {"450 nm": 36, "550 nm": 45, "633 nm": 52, "650 nm": 54}, "permittivity_at_633_nm": {"ε1": -2.9, "ε2": 13}, "dip_in_reflectance": {"wavelength_nm": 440, "reflectance_percent": 35}, "interband_ε2": {"0.5 eV": 60, "0.75 eV": 42, "1 eV": 31, "1.25 eV": 27, "1.5 eV": 26, "2 eV": 12, "3 eV": 9.1, "5 eV": 7.8}, "plasmonic_quality_−ε1/ε2_at_633_nm": 0.23, "colour_CIELAB": {"L*": 73, "a*": 2, "b*": 10, "C*": 11}, "sunlight_absorbed_by_an_opaque_piece_percent": 46, "daylight_through_a_10_nm_film_percent": 37, "width_of_hyperbolic_range_eV": 0.0, "absorption_of_a_small_sphere_in_water_um2_per_um3": {"400 to 700 nm": 20, "700 to 1350 nm": 5.7}, "mean_interband_ε2_from_800_to_2500_nm": 35}, "structure": {"cell": {"a": 6.268, "b": 11.231, "c": 4.58}, "sites": [["Sc", "2a", 0, 0, 0], ["Sc", "4g", 0.1687, 0.2789, 0], ["Sc", "4h", 0.1718, 0.6061, 0.5], ["Pt", "4h", 0.0763, 0.8468, 0.5], ["Au", "2c", 0, 0.5, 0]], "relaxed_in": "r²SCAN", "starting_structure": "a calculated one from the Alexandria database"}, "ground_state": {"method": "r²SCAN", "program": "dft", "energy_above_hull_meV_per_atom": 97, "magnetic_order": "none"}, "notes_on_the_results": {"notes": ["The free electrons' plasma energy is 2.24 eV (1.9 along a, 2.3 along b and 2.5 along c). The plasmon is given for light polarised along c, where the crystal conducts best. That polarisation's ε₁ first rises through zero at 2.21 eV, but with an ε₂ of 7.5 that is too damped to count as a plasmon. The lowest zero that is sharp, or has little loss, is the plasmon at 12.53 eV.", "Up to 8 eV, the mean ε₂ of the transitions between bands has a local peak of 12 at 3.5 eV. For light polarised along c, the ε₂ of the transitions between bands is already over 1 at 0.3 eV, the lowest energy that is looked at, so no onset is given. A clear window, in which it stays under 1 just above the plasmon, is looked for only where the plasmon lies under 5 eV.", "At 633 nm, depending on the polarisation, it reflects 51% along a, 56% along b and 49% along c, a contrast of 7 points.", "The absorption of a small sphere of it in water has no strong, clear peak between 0.5 and 5 eV, but rises to 63 μm² per μm³ by 5 eV. The sphere's plasmon needs ε₁ near −3.5 and a small ε₂.", "From 5.29 eV to 6.23 eV, ε₁ is negative for one polarisation and positive for another, and that is the widest of several such stretches. But to count as hyperbolic it has to be larger in size than ε₂ in both, and no such range is 0.05 eV wide. Within that stretch it comes nearest at 5.54 eV, where ε is −1.2 + 7.2i along a, −0.33 + 5.4i along b and 1.2 + 7.4i along c."]}, "run_times": {"this_property": ["r²SCAN single point with independent-particle optics (16 atoms, 210 k-points, 105-point k-mesh for the optics, 275 bands, k·p interpolation between the k-points): 67 s on 16 vCPUs (Intel Xeon)."]}}